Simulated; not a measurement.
{"film": "amorphous In–Ga oxide (In:Ga = 1:1)", "defect": "an oxygen vacancy", "method": "Plane-wave PAW DFT in VASP 6.6.1, with the potentials In_d, Ga_d_GW, Zn, O and H, at 450 eV, in a periodic amorphous cell of about 72 metal atoms, made self-consistent at the one k-point (¼, ¼, ¼). Each run begins with a rough one in PBEsol, which in a charged cell gives a BRMIX warning, as it starts from neutral atoms. Every run is a single point at a structure that r²SCAN relaxed in our DFT code, in a cell that a learned potential had quenched. A defect's structure is a minimum from a search about one site. It needn't be the lowest there, nor its charge the stable one. The cell has one defect for about 100 O, and a uniform background cancels any charge. Its O are matched to the perfect film's by the least movement, which also names any vacant site, and a distance from the defect is from the nearest of that site and its H. r²SCAN and LAK are meta-GGAs, and HSE06 is a screened hybrid. A hyperfine coupling, as ESR or ENDOR sees it, is between the cell's one unpaired electron and a nucleus, with the atoms at rest, scalar relativity and no spin–orbit coupling. It has an isotropic (Fermi contact) part and a dipolar one, and its principal values include both. The core's polarisation is included for O, and left out for the metals. The nuclear g-factors are 5.586 for ¹H, −0.758 for ¹⁷O, 1.231 for ¹¹⁵In, 1.344 for ⁶⁹Ga and 0.350 for ⁶⁷Zn, from PySCF's table. An atom's spin is that within its own sphere, so the atoms' spins add up to less than one, and H's small sphere holds only about 37% of a neutral H atom's. The spread is the share of the atoms over which the spin lies, by the participation ratio of their spins' sizes. The pattern's standard deviation is that in field of all the ESR lines together, resolved splittings included, from the couplings of all the cell's In, Ga and H, taken as those isotopes, over all directions, at a g of 2 and in a much greater field. It isn't one line's width, and where one nucleus gives most of it, ESR may see separate lines. In, Ga and Zn count as bonded to O within 2.65, 2.35 and 2.5 Å, and to H within 2.45, 2.2 and 2.25, and H to O within 1.3.", "film's_making": "The film is modelled by 8 cubic, periodic and stoichiometric cells of 180 atoms, with no surface and no hydrogen of their own. A learned potential cooled each from a melt, at 10 K/ps from 1,900 to 700 K, at no pressure. r²SCAN relaxed the cells to zero pressure, though a cube keeps a shear stress of about 1 GPa, and aged them: it put a vacancy (neutral, and +2) or a proton at each O, or a hydride beside each metal atom, relaxed, undid that and relaxed again, and kept any form that was over 0.04 eV lower with no O–O or metal–metal bond. A wider search can still find lower ones. A sputtered or ALD film isn't made so, and its structure may differ.", "known_errors": "Such a form is almost never the stable one, and many sites have none. Of about 2,100, 99% lay over the mean of the two neighbouring charges in HSE06, and a neutral H atom by 1.7 to 3.2 eV. In eight small radicals in r²SCAN, each element's largest principal values were on average within 3% of those of PySCF with all electrons. In another, whose spin lies in a p orbital of O, r²SCAN's isotropic part there was 50% too large, and HSE06's 4%. At a Zn with spin in its d shell, the core's term that is left out can exceed the isotropic coupling. In six defects' cells in r²SCAN, four k-points moved the largest isotropic coupling by at most 3%, though in three the gap closed, so a larger cell, which wasn't tried, might not hold the electron so. LAK's and HSE06's values are at r²SCAN's structure, and would differ at their own. No second code has repeated a film.", "lab_check": "Against the largest principal values at ten nuclei, of interstitial Zn in ZnSe, H in CaF₂, muonium in MgO and the radicals ZnH, GaO and InO, HSE06's median miss was 5%, with eight within 30%, which passes our bars of 15% and three quarters. r²SCAN's was 5%, and LAK's 6%. But the only Ga and In among them, in GaO and InO, were 46 and 68% too small in HSE06, 30 and 44% in r²SCAN, and 10 and 12% in LAK. We found no measured coupling of a vacancy, or in a film.", "series": "Hyperfine couplings: oxygen vacancies in amorphous In–Ga oxide (In:Ga = 1:1)", "cell": {"name": "cell 5, site 99, from a later search", "atoms_with_no_defect": "In36 Ga36 O108", "side_Å": 13.21, "film's_density_g/cm³": 6.02}, "charge": "+1", "metals_about_the_vacant_site_in_the_perfect_film": "Ga3", "atoms_within_4_Å_of_the_defect_or_described_below,_by_their_numbers_in_this_cell,_xyz_in_Å": "the vacant site: 0.00 0.00 0.00; O 112: 1.60 -0.16 -0.62; Ga 67: 0.04 -0.35 -1.72; Ga 43: -0.43 -1.50 1.17; Ga 57: 1.94 1.50 0.18; O 131: -1.87 -0.12 -1.71; O 142: -2.28 -1.42 1.03; O 149: 0.91 2.61 1.22; O 175: 0.18 0.97 -3.02; O 72: 0.53 -1.92 -2.51; O 130: 0.08 -3.25 0.71; O 117: -0.04 -1.49 3.03; In 20: -3.38 -0.01 -0.23; O 166: -2.83 1.86 0.61; O 94: 1.85 2.61 -1.35; O 118: -0.65 1.27 3.23; O 162: 3.20 0.95 1.43; O 169: -1.52 2.71 -2.17; O 99: 2.46 -2.41 1.87; Ga 70: 0.32 3.02 -2.48; Ga 69: 0.78 2.43 3.04; In 7: -0.83 -4.66 1.94; In 26: 3.59 -0.86 -1.57; Ga 58: -3.50 -1.74 2.38", "about_this_form": ["In r²SCAN this form's highest filled level lies over the conduction edge or within 0.6 eV of it, so in a larger cell the band may take its electrons."], "electrons": "one more than O²⁻, OH⁻, H⁻ and H₂ need", "spin's_spread": {"r²SCAN": 0.031, "LAK": 0.029, "HSE06": 0.025}, "atom_with_the_most_spin_in_its_sphere": {"r²SCAN": "Ga 43", "LAK": "Ga 43", "HSE06": "Ga 43"}, "nuclei,_which_are_any_H_and_the_atoms_with_the_most_spin_or_contact_density": [{"nucleus": "⁶⁹Ga of atom 43", "neighbours": "O at 1.86, 1.88 and 1.90 Å; nearest metal Ga at 3.11 Å", "from_the_defect_Å": 1.95, "in_the_perfect_film": "O at 1.85, 1.86, 1.87 and 1.89 Å; nearest metal Ga at 3.13 Å", "moved_from_there_Å": 0.13, "spin_in_s,_p_and_d": {"r²SCAN": "0.151 0.105 0.000", "LAK": "0.159 0.107 -0.002", "HSE06": "0.162 0.109 0.003"}, "isotropic_coupling_MHz": {"r²SCAN": 2970, "LAK": 3179, "HSE06": 3159}, "principal_values_MHz": {"r²SCAN": [2906, 2907, 3097], "LAK": [3108, 3109, 3319], "HSE06": [3091, 3091, 3294]}}, {"nucleus": "¹⁷O of atom 112", "neighbours_(and_how_many_O_each_metal_has)": "Ga at 1.87 Å (4 O), Ga at 1.92 Å (4 O), In at 2.32 Å (6 O)", "from_the_defect_Å": 1.72, "in_the_perfect_film": "Ga at 1.81 Å (4 O), In at 2.07 Å (6 O), In at 2.17 Å (5 O)", "moved_from_there_Å": 1.3, "spin_in_s,_p_and_d": {"r²SCAN": "0.010 0.041 0.000", "LAK": "0.011 0.050 0.000", "HSE06": "0.011 0.038 0.000"}, "isotropic_coupling_MHz": {"r²SCAN": -95, "LAK": -100, "HSE06": -101}, "principal_values_MHz": {"r²SCAN": [-87, -88, -112], "LAK": [-91, -92, -119], "HSE06": [-92, -93, -118]}}, {"nucleus": "¹⁷O of atom 142", "neighbours_(and_how_many_O_each_metal_has)": "Ga at 1.85 Å (4 O), Ga at 1.86 Å (3 O), In at 2.19 Å (5 O)", "from_the_defect_Å": 2.88, "in_the_perfect_film": "Ga at 1.85 Å (4 O), Ga at 1.85 Å (4 O), In at 2.19 Å (5 O)", "moved_from_there_Å": 0.06, "spin_in_s,_p_and_d": {"r²SCAN": "0.010 0.037 0.000", "LAK": "0.010 0.042 0.000", "HSE06": "0.011 0.037 0.000"}, "isotropic_coupling_MHz": {"r²SCAN": -90, "LAK": -91, "HSE06": -96}, "principal_values_MHz": {"r²SCAN": [-82, -82, -105], "LAK": [-83, -83, -107], "HSE06": [-88, -88, -112]}}, {"nucleus": "¹¹⁵In of atom 7", "neighbours": "O at 2.03, 2.08, 2.09, 2.20 and 2.30 Å; nearest metal Ga at 3.22 Å", "from_the_defect_Å": 5.12, "in_the_perfect_film": "O at 2.03, 2.09, 2.09, 2.23 and 2.29 Å; nearest metal Ga at 3.23 Å", "moved_from_there_Å": 0.12, "spin_in_s,_p_and_d": {"r²SCAN": "0.009 0.003 0.001", "LAK": "0.008 0.003 0.001", "HSE06": "0.009 0.003 0.001"}, "isotropic_coupling_MHz": {"r²SCAN": 278, "LAK": 235, "HSE06": 255}, "principal_values_MHz": {"r²SCAN": [274, 275, 285], "LAK": [231, 232, 243], "HSE06": [251, 251, 263]}}, {"nucleus": "⁶⁹Ga of atom 67", "neighbours": "O at 1.82, 1.86, 1.92 and 1.93 Å; nearest metal Ga at 2.93 Å", "from_the_defect_Å": 1.76, "in_the_perfect_film": "O at 1.81, 1.85, 1.86 and 1.88 Å; nearest metal Ga at 2.83 Å", "moved_from_there_Å": 0.41, "spin_in_s,_p_and_d": {"r²SCAN": "0.005 0.005 0.003", "LAK": "0.003 0.002 0.004", "HSE06": "0.005 0.006 0.004"}, "isotropic_coupling_MHz": {"r²SCAN": 89, "LAK": 66, "HSE06": 96}, "principal_values_MHz": {"r²SCAN": [83, 84, 101], "LAK": [59, 60, 78], "HSE06": [89, 90, 109]}}, {"nucleus": "⁶⁹Ga of atom 58", "neighbours": "O at 1.82, 1.85, 1.86 and 1.87 Å; nearest metal Ga at 3.05 Å", "from_the_defect_Å": 4.58, "in_the_perfect_film": "O at 1.81, 1.85, 1.85 and 1.89 Å; nearest metal Ga at 3.09 Å", "moved_from_there_Å": 0.1, "spin_in_s,_p_and_d": {"r²SCAN": "0.007 0.004 0.001", "LAK": "0.006 0.005 0.001", "HSE06": "0.006 0.005 0.001"}, "isotropic_coupling_MHz": {"r²SCAN": 130, "LAK": 122, "HSE06": 121}, "principal_values_MHz": {"r²SCAN": [127, 127, 137], "LAK": [118, 118, 129], "HSE06": [117, 118, 128]}}, {"nucleus": "¹¹⁵In of atom 26", "neighbours": "O at 2.07, 2.10, 2.10, 2.29, 2.32 and 2.55 Å; nearest metal Ga at 3.18 Å", "from_the_defect_Å": 4.02, "in_the_perfect_film": "O at 2.05, 2.07, 2.07, 2.09, 2.38 and 2.49 Å; nearest metal Ga at 3.11 Å", "moved_from_there_Å": 0.23, "spin_in_s,_p_and_d": {"r²SCAN": "0.006 0.004 0.001", "LAK": "0.005 0.004 0.001", "HSE06": "0.006 0.004 0.001"}, "isotropic_coupling_MHz": {"r²SCAN": 172, "LAK": 140, "HSE06": 159}, "principal_values_MHz": {"r²SCAN": [167, 168, 181], "LAK": [135, 135, 150], "HSE06": [154, 154, 168]}}], "ESR_pattern's_standard_deviation_mT": {"whole": {"r²SCAN": 125.1, "LAK": 130.9, "HSE06": 131.0}, "without_the_nucleus_that_adds_most": {"r²SCAN": 39.6, "LAK": 31.8, "HSE06": 35.1}}, "run_times": ["r²SCAN single point with spin, and hyperfine couplings, in VASP (179 atoms): 2,530 s on 16 vCPUs (AMD EPYC).", "LAK single point with spin, and hyperfine couplings, in VASP (179 atoms): 2,025 s on 16 vCPUs (Intel Xeon).", "HSE06 single point with spin, and hyperfine couplings, in VASP (179 atoms): 4,416 s on 32 vCPUs (AMD EPYC)."]}